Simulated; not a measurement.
{"formula": "Ag7PS6", "space_group": "P2_13", "property": "point defect", "of": {"defect": "Ni on Ag's site", "site": ["Ag", "12b", 0.016, 0.3499, 0.3226]}, "method": {"name": "r²SCAN supercell at one k-point, searched from several starting structures in PBEsol, corrected for its size, and set against HSE06's band edges", "program": "VASP 6.6.1, with our DFT code for the band edges and the permittivity, and pydefect 0.10.1 for the correction", "known_error": "Twenty-nine levels of Ti to Cu, nearly all in tetrahedral semiconductors, were 0.2 eV from measured ones on average, but both in gaps of over 3.5 eV were 0.8 too high; formation energies were 0.5 eV off for Schottky and Frenkel pairs, nearly all in halides, and a like calculation of neutral oxygen vacancies was 0.8 eV off."}, "notes": ["Charges from +3 to −3 were calculated, in a supercell of 56 atoms whose images lie 10.4 Å apart. There, at one mean-value k-point, away from Γ, VASP relaxed 39 defect structures with PBEsol, and then, with r²SCAN, the best at each charge that the defect held. A relaxation stops, often at its first step in the second functional, once it is predicted to gain under 4 meV more in the first or 8 meV in the second, and that gain is counted. One that runs out of steps may have up to 50 meV left. The size correction (after Kumagai and Oba) uses a static permittivity of 15.8. Of three sites it is on the one that is lowest at a charge of +1, by 0.06 and 0.46 eV in PBEsol. Its other charges were started only there, and on another site its levels may differ.", "Only the nearest neighbours are listed, so longer bonds may be left out.", "The remaining notes are on the crystal's structure and ground state.", "r²SCAN puts Cu's and Ag's filled d levels too high, so such a compound's gap is typically 0.6 to 1.1 eV too narrow, and can close."], "caution": "Some of these results are doubtful; see the notes after them.", "values": {"stable_charges": null, "transition_levels": null, "formation_energy_with_fermi_level_at_valence_band_top_eV": null, "formation_energy_with_fermi_level_in_mid_gap_eV": null}, "structure": {"cell": {"a": 10.433}, "sites": [["Ag", "4a", 0.0983, 0.0983, 0.0983], ["Ag", "12b", 0.016, 0.3499, 0.3226], ["Ag", "12b", 0.0265, 0.762, 0.7608], ["P", "4a", 0.4982, 0.4982, 0.4982], ["S", "4a", 0.2317, 0.2317, 0.2317], ["S", "4a", 0.6132, 0.6132, 0.6132], ["S", "4a", 0.9655, 0.9655, 0.9655], ["S", "12b", 0.1065, 0.6219, 0.1153]], "relaxed_in": "r²SCAN", "starting_structure": "a calculated one from the Materials Project"}, "ground_state": {"method": "r²SCAN", "program": "our DFT code", "energy_above_hull_meV_per_atom": 0, "magnetic_order": "none"}, "notes_on_the_results": {"notes": ["The band edges are HSE06's, by our DFT code, 2.0 eV apart. Aligned by the mean electrostatic potential, HSE06's valence-band top lies 0.50 eV below r²SCAN's, and its conduction-band bottom 0.15 eV above r²SCAN's, whose gap is 1.32 eV with the supercell's settings. Unless it is said below, a deep level stays put while those edges move, so its depth changes by that edge's shift.", "The defect's levels aren't settled, since at a charge of +3 the whole cell rearranged. Started from the same rearrangement, the perfect supercell gains nothing that matters in PBEsol, so the rearrangement is the defect's own, and reaches too far for this cell.", "The study goes on without counting those runs of the defect, so none of the numbers below is settled. As the Fermi level rises through the gap, the defect's charge goes from +1 to 0, then −2. (+1/0) lies 1.05 eV above the valence-band top and 0.92 eV below the conduction-band bottom. (0/−2) lies 1.92 eV above the valence-band top and 0.05 eV below the conduction-band bottom. It takes more than one electron at once, but there the charge −1 lies 0.09 eV higher, so near that a negative U isn't shown.", "At a charge of +1, with two unpaired electrons and 74% of the atoms' spin on one Ni, it has 3 S at 2.22 to 2.37 Å and 3 Ag at 2.81 to 3.13 Å, where Ag had 4 S at 2.53 to 2.78 Å and 3 Ag at 2.95 to 2.99 Å (of which 1 S is now 3.61 Å away), and lies 0.9 Å off the site. At a charge of 0, with one unpaired electron and 86% of the atoms' spin on one Ni, it has 3 S at 2.23 to 2.33 Å and 3 Ag at 2.82 to 2.93 Å, where Ag had 4 S at 2.53 to 2.78 Å and 3 Ag at 2.95 to 2.99 Å (of which 1 S is now 3.09 Å away), and lies 0.4 Å off the site. At a charge of −2, with one unpaired electron and 75% of the atoms' spin on one Ni, it has 3 S at 2.19 Å and 3 Ag at 2.72 to 2.76 Å, where Ag had 4 S at 2.53 to 2.78 Å and 3 Ag at 2.95 to 2.99 Å (of which 1 S is now 3.56 Å away), and lies 1.1 Å off the site, and one Ag atom has moved 1.4 Å towards the defect's site.", "Formation energy, not settled: 0.98 eV with the Fermi level in mid-gap (−0.01 eV at the valence-band top and 0.94 eV at the conduction-band bottom), under the conditions of growth that favour the defect most, with chemical potentials, counted from the elements at 0 K, of −0.55 eV for Ni and 0.00 eV for Ag, in equilibrium with elemental Ag, solid Ni₂P from Alexandria and solid Ni₃S₄ from the Materials Project. Where the energy is below zero, the defect would form until it had moved the Fermi level.", "At a charge of 0 the defect can capture a hole from the valence-band top, which frees 1.05 eV. Its luminescence isn't settled, since its levels aren't, so these numbers are only for information. The atoms then move, by 7.3 amu^½ Å in mass-weighted distance, and give 0.22 eV to phonons, so the emission peaks at 0.83 eV. Of that relaxation, 0.13 eV is the correction for the cell's size, mostly for the ions' polarisation beyond it. The motion and its forces are only those within the cell. By the forces that set off that motion, the phonons' mean energy is 27 meV, and so the Huang–Rhys factor is 8.2. That makes the band 0.18 eV wide at half its height in the cold, and 0.26 eV at 300 K. The two states' parabolas cross 0.79 eV up, which is the classical barrier to capture without light. Any error in HSE06's gap passes into these energies.", "At a charge of +3, +2, +1, −2 and −3 at least one starting structure didn't settle, or rearranged the whole cell, and is left out. Where Ni has a partly filled d or f shell, its levels are less sure, since r²SCAN misplaces such a shell. That near the conduction-band bottom, and at so high a charge, (0/−2) may not lie in the gap at all, given the error of the correction for the cell's size.", "These further numbers aren't settled. Another state at a charge of +3 isn't counted, since the whole cell rearranged. If it is counted, then by r²SCAN's own states, at +3, +2, +1, 0, −1, −2 and −3, the uncounted state at a charge of +3 misses being stable by 0.36 eV. A carrier in a wide orbital is counted from its band edge there, and moves with it from r²SCAN to HSE06. The energy of so spread a hole depends on the cell. At its one k-point, the perfect crystal's highest filled level lies 0.06 eV below the valence-band top."]}, "run_times": {"this_property": ["Our DFT code, r²SCAN single point (56 atoms, 3×3×3 k-mesh): 22 s on 16 vCPUs (AMD EPYC).", "Our DFT code, HSE06 single point with band energies (56 atoms, 4 k-points, bands at 2 k-points): 5.5 min on 32 vCPUs (AMD EPYC).", "Our DFT code, r²SCAN single point with band energies (56 atoms, 3×3×3 k-mesh, bands at 4 k-points): 27 s on 16 vCPUs (AMD EPYC).", "Our DFT code, r²SCAN DFPT Γ-point phonons, permittivity and Born charges with their ground state (56 atoms, 3×3×3 k-mesh, further k-points of its own for the field's response): 13 min on 16 vCPUs (AMD EPYC).", "Our DFT code, r²SCAN DFPT Γ-point phonons with their ground state (56 atoms, 5×5×5 k-mesh): 32 min on 16 vCPUs (AMD EPYC).", "pydefect, finite-size charge corrections, 46 runs: 2 to 4 s each on 4 vCPUs, summing to 1.7 min.", "Its runs, timed or not, include those on the perfect crystal, and any on an element, but not those behind its hull of competing phases."]}}